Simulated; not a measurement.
{"formula": "C19H15ClN4O", "space_group": "Cc", "property": "spin–orbit splittings at the band edges", "method": {"name": "r²SCAN with spin–orbit coupling", "program": "dft", "known_error": "In our tests on 11 semiconductors with no atom heavier than tellurium, r²SCAN's split-off energies were typically 5% under the measured ones (in Carrier and Wei, arXiv:cond-mat/0403409), while its gaps are usually too narrow, and its spin splittings have had only one test against measurement (Sakano et al., arXiv:1205.3005)."}, "notes": ["The bands, and so the gap, were made self-consistent with spin–orbit coupling, with no atom moved.", "Coordinates of k are in the reciprocal axes of the conventional cell.", "The remaining notes are on the crystal's structure and ground state.", "In a crystal of molecules, the gap in r²SCAN+rVV10 was typically 35 to 45% narrower than by G₀W₀ in our tests."], "structure": {"cell": {"a": 13.6, "b": 14.933, "c": 8.104, "beta": 101.76}, "sites": [["C", "4a", 0, 0.0222, 0], ["C", "4a", 0.0096, 0.3289, 0.0699], ["C", "4a", 0.0139, 0.2505, 0.3097], ["C", "4a", 0.0211, 0.3843, 0.9364], ["C", "4a", 0.0613, 0.3202, 0.2427], ["C", "4a", 0.0618, 0.0988, 0.6505], ["C", "4a", 0.0826, 0.1794, 0.739], ["C", "4a", 0.1365, 0.3739, 0.345], ["C", "4a", 0.1423, 0.0399, 0.6394], ["C", "4a", 0.1816, 0.2001, 0.8106], ["C", "4a", 0.2415, 0.0603, 0.7119], ["C", "4a", 0.2601, 0.1412, 0.7967], ["C", "4a", 0.2994, 0.4442, 0.8828], ["C", "4a", 0.3595, 0.2403, 0.3959], ["C", "4a", 0.3696, 0.1829, 0.2661], ["C", "4a", 0.3674, 0.4046, 0.0363], ["C", "4a", 0.4306, 0.2348, 0.5453], ["C", "4a", 0.4509, 0.1234, 0.2871], ["C", "4a", 0.4717, 0.4423, 0.0598], ["H", "4a", 0.0227, 0.2252, 0.7511], ["H", "4a", 0.0317, 0.2232, 0.4357], ["H", "4a", 0.0819, 0.432, 0.9489], ["H", "4a", 0.1406, 0.0834, 0.0076], ["H", "4a", 0.1523, 0.3581, 0.4799], ["H", "4a", 0.1981, 0.2631, 0.8772], ["H", "4a", 0.2523, 0.4652, 0.5387], ["H", "4a", 0.3024, 0.0152, 0.7015], ["H", "4a", 0.2975, 0.2872, 0.3808], ["H", "4a", 0.3157, 0.1842, 0.1475], ["H", "4a", 0.3369, 0.1586, 0.853], ["H", "4a", 0.3349, 0.4154, 0.1478], ["H", "4a", 0.3694, 0.3321, 0.0173], ["H", "4a", 0.3886, 0.3322, 0.7126], ["H", "4a", 0.4552, 0.4272, 0.4246], ["O", "4a", 0.2972, 0.414, 0.7388], ["N", "4a", 0.1018, 0.0335, 0.0492], ["N", "4a", 0.1821, 0.4398, 0.2885], ["N", "4a", 0.2458, 0.4851, 0.4148], ["N", "4a", 0.4373, 0.2825, 0.6926], ["Cl", "4a", 0.4651, 0.0571, 0.1171]], "relaxed_in": "r²SCAN+rVV10", "starting_structure": "a measured one from the Crystallography Open Database"}, "values": {"r²SCAN_gap_without_the_coupling_eV": 2.86, "r²SCAN_gap_with_the_coupling_eV": 2.86, "valence_top_at": "zone-boundary point k = (0, 1, 0)", "conduction_bottom_at": "zone-boundary point k = (0, 1, 0)", "valence_spin_splitting_meV": 0, "valence_spin_splitting_coefficient_α_eV_Å": "under 0.05", "conduction_spin_splitting_meV": 0, "conduction_spin_splitting_coefficient_α_eV_Å": "under 0.05"}, "ground_state": {"method": "r²SCAN+rVV10", "program": "dft", "energy_above_hull_meV_per_atom": 242, "magnetic_order": "none"}, "notes_on_the_results": {"notes": ["Without the coupling, neither edge is a threefold level that lies clear of the other bands, so no split-off energy is given.", "Spins at the valence edge: the band's two branches lie within 1 meV of each other. Near the zone-boundary point k = (0, 1, 0) they have no splitting that is linear in k, or one with a coefficient under 0.05 eV Å.", "Spins at the conduction edge: the band's two branches lie within 1 meV of each other. Near the zone-boundary point k = (0, 1, 0) they have no splitting that is linear in k, or one with a coefficient under 0.05 eV Å."]}, "run_times": {"this_property": ["r²SCAN single point, 2 runs (80 atoms): 9 s (12 k-points) and 44 s (54 k-points) on 16 vCPUs (Intel Xeon).", "r²SCAN single point with band energies, 3 runs (80 atoms, 12 k-points): from 21 s (bands at 17 k-points) to 66 s (bands at 62 k-points) on 16 vCPUs (Intel Xeon), summing to 1.9 min.", "r²SCAN+SOC single point with band energies (80 atoms, 12 k-points, with a search for the band edges over many further k-points): 4.8 min on 16 vCPUs (Intel Xeon).", "Together these used 2.0 vCPU-hours."]}}